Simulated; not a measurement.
{"formula": "Pb2NbO2(SeO3)2Cl", "space_group": "P2_1", "property": "point defect", "of": {"defect": "Pb vacancy", "site": ["Pb", "2a", 0.3122, 0.4523, 0.5213]}, "method": {"name": "r²SCAN supercell at one k-point, searched from several starting structures in PBEsol, corrected for its size, and set against HSE06's band edges", "program": "VASP 6.6.1, with our DFT code for the band edges and the permittivity, and pydefect 0.10.1 for the correction"}, "notes": ["Only the nearest neighbours are listed, so longer bonds may be left out.", "The remaining notes are on the crystal's structure and ground state.", "The gap in r²SCAN is typically 20 to 30% too narrow, by our tests."], "caution": "Some of these results are doubtful; see the notes after them.", "values": {"stable_charges": null, "transition_levels": null, "formation_energy_with_fermi_level_at_valence_band_top_eV": null, "formation_energy_with_fermi_level_in_mid_gap_eV": null}, "structure": {"cell": {"a": 8.656, "b": 5.429, "c": 10.803, "beta": 112.31}, "sites": [["Pb", "2a", 0.1837, 0, 0.202], ["Pb", "2a", 0.3122, 0.4523, 0.5213], ["Nb", "2a", 0.342, 0.4465, 0.9302], ["Se", "2a", 0.1142, 0.9479, 0.7932], ["Se", "2a", 0.483, 0.4443, 0.2715], ["Cl", "2a", 0.1421, 0.9306, 0.4523], ["O", "2a", 0.0918, 0.3998, 0.2654], ["O", "2a", 0.1262, 0.2184, 0.8807], ["O", "2a", 0.1759, 0.7344, 0.923], ["O", "2a", 0.3185, 0.3815, 0.1267], ["O", "2a", 0.3289, 0.505, 0.7648], ["O", "2a", 0.421, 0.6967, 0.3339], ["O", "2a", 0.4383, 0.2198, 0.3672], ["O", "2a", 0.4695, 0.1415, 0.9637]], "relaxed_in": "r²SCAN", "starting_structure": "a measured one from the Crystallography Open Database"}, "ground_state": {"method": "r²SCAN", "program": "our DFT code", "energy_above_hull_meV_per_atom": 0, "magnetic_order": "none"}, "notes_on_the_results": {"notes": ["Charges from +2 to −2 were calculated, in a supercell of 56 atoms whose images lie 10.2 Å apart. There, at one mean-value k-point, away from Γ, VASP relaxed 50 defect structures with PBEsol, and then, with r²SCAN, the best at each charge that the defect held. A relaxation stops, often at its first step in the second functional, once it is predicted to gain under 4 meV more in the first or 8 meV in the second, and that gain is counted. One that runs out of steps may have up to 50 meV left. The size correction (after Kumagai and Oba) uses a static permittivity of 13 to 29 by axis. Of two sites it is on the one that is lowest at a charge of −2, by 0.02 eV in PBEsol. Its other charges were started only there, and on another site its levels may differ.", "The band edges are HSE06's, by our DFT code, 3.6 eV apart. Aligned by the mean electrostatic potential, HSE06's valence-band top lies 0.47 eV below r²SCAN's, and its conduction-band bottom 0.40 eV above r²SCAN's, whose gap is 2.73 eV with the supercell's settings. These values leave out spin–orbit coupling, which hardly changes the ground state's gap. Unless it is said below, a deep level stays put while those edges move, so its depth changes by that edge's shift.", "The defect's levels aren't settled, since at a charge of +2 the whole cell rearranged. Started from the same rearrangement, the perfect supercell gains nothing that matters in PBEsol, so the rearrangement is the defect's own, and reaches too far for this cell.", "The study goes on without counting those runs of the defect, so none of the numbers below is settled. As the Fermi level rises through the gap, the defect's charge goes from +2 to 0, then −2. (+2/0) isn't settled: at a charge of +1, its electron might trap itself in so polar a crystal, and no distortion that would trap it was calculated. Whatever that state's energy, the charges +2 and 0 cross 0.50 eV above the valence-band top and 3.10 eV below the conduction-band bottom. The charge of 0 may not be stable at all, since the state at a charge of +1 may lie lower. (0/−2) lies 1.31 eV above the valence-band top and 2.28 eV below the conduction-band bottom. It takes more than one electron at once (negative U), and there the charge −1 lies 0.30 eV higher with its hole self-trapped (and its self-interaction taken out).", "At a charge of −2, its 6 nearest O (at first 2.50 to 2.86 Å away) move by up to 0.3 Å outwards, and its nearest Cl (at first 2.94 Å away) moves by under 0.05 Å on average. At a charge of 0, one O atom nearby moves 1.7 Å, and then has 1 Se at 1.62 Å. At a charge of +2, one Cl atom nearby moves 2.8 Å, into the empty site, and then has 1 O at 1.64 Å.", "Formation energy, not settled: 1.68 eV with the Fermi level in mid-gap (1.66 eV at the valence-band top and −1.91 eV at the conduction-band bottom), under the conditions of growth that favour the defect most, with a chemical potential, counted from the element at 0 K, of −2.09 eV for Pb, in equilibrium with Cl₂ gas at 1000 K and 1 bar, O₂ gas at 1000 K and 1 bar and solid Pb₂Nb₂O₃(SeO₃)₄ from the Materials Project. Under the conditions that favour it least, it costs 0.23 eV more. Where the energy is below zero, the defect would form until it had moved the Fermi level.", "At a charge of −1 the defect can capture an electron from the conduction-band bottom, which frees 2.58 eV. Its luminescence isn't settled, since its levels aren't, so these numbers are only for information. The atoms then move, by 5.3 amu^½ Å in mass-weighted distance, and give 0.94 eV to phonons, so the emission peaks at 1.64 eV. Of that relaxation, 0.33 eV is the correction for the cell's size, mostly for the ions' polarisation beyond it. The motion and its forces are only those within the cell. By the forces that set off that motion, the phonons' mean energy is 41 meV, and so the Huang–Rhys factor is 23. That makes the band 0.46 eV wide at half its height in the cold, and 0.57 eV at 300 K. The two states' parabolas cross 0.71 eV up, which is the classical barrier to capture without light. Any error in HSE06's gap passes into these energies. This capture is at the level (−1/−2), 1.01 eV above the valence-band top and 2.58 eV below the conduction-band bottom. That isn't among the levels above, since the state at a charge of −1 misses being stable by 0.30 eV where it comes nearest. In that state the hole traps itself. 30% of its orbital is on one Pb, with 38% in all on two Cl and 13% in all on two O nearby. The Pb's 5 bonds to O, of 2.53 to 2.70 Å, change by between −0.20 and +0.11 Å, and its 2 bonds to Cl, of 2.96 to 3.07 Å, shorten by between 0.21 and 0.28 Å. Of the atoms that hold it, two Cl close from 5.36 to 4.80 Å.", "At a charge of +2 at least one starting structure didn't settle, or rearranged the whole cell, and is left out. At a charge of 0 or above, the vacancy's holes can bond the anions around it in many ways. So further starting structures brought those anions together, or moved one towards the empty site. The most promising new structures, if any, were also relaxed in r²SCAN, and count where it finds them clearly lower. A still lower one isn't ruled out.", "These further numbers aren't settled. Another state at a charge of +2 isn't counted, since the whole cell rearranged. A state at a charge of +1 isn't counted, since this method can't put a further, loosely held hole on the same footing as the trapped first one. If they are counted, then by r²SCAN's own states, at +2, +1, 0, −1 and −2, without the trapped one, (+2/0) lies 0.91 eV above the valence-band top, and the metastable (+2/+1) lies 1.11 eV above the valence-band top."], "on_the_method": {"known_error": "This sort of defect wasn't checked systematically, but donors' levels deeper than 0.1 eV were 0.4 eV from measured ones on average, and anion vacancies' 0.6 eV; formation energies were 0.5 eV off for Schottky and Frenkel pairs, nearly all in halides, and a like calculation of neutral oxygen vacancies was 0.8 eV off."}}, "run_times": {"this_property": ["Our DFT code, r²SCAN single point (28 atoms, 24 k-points): 23 s on 4 vCPUs (AMD EPYC).", "Our DFT code, r²SCAN single point (28 atoms, 96 k-points): 22 s on 16 vCPUs (AMD EPYC).", "Our DFT code, HSE06 single point with band energies (28 atoms, 30 k-points, bands at 2 k-points): 3.6 min on 32 vCPUs (Intel Xeon).", "Our DFT code, r²SCAN single point with band energies (28 atoms, 50 k-points, bands at 4 k-points): 15 s on 16 vCPUs (AMD EPYC).", "Our DFT code, r²SCAN DFPT Γ-point phonons, permittivity and Born charges with their ground state (28 atoms, 36 k-points, further k-points of its own for the field's response): 2.9 min on 16 vCPUs (AMD EPYC).", "pydefect, finite-size charge corrections, 40 runs: 2 to 5 s each on 4 vCPUs (AMD EPYC), summing to 2.0 min.", "Its runs, timed or not, include those on the perfect crystal, and any on an element, but not those behind its hull of competing phases."]}}